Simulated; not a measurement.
{"formula": "SiSeS", "space_group": "Ima2", "property": "Raman spectrum", "method": {"name": "harmonic modes at Γ, from force constants by displacements in r²SCAN+rVV10, and Born charges and Raman tensors by perturbation theory in r²SCAN, with Placzek's formula for a powder's areas at 532 nm and 300 K, off resonance", "program": "The DFT code, with our own scripts for the modes, their symmetries and their areas", "known_error": "In our tests on 40 insulators, half of 110 measured Raman lines were met within 1.4%, and nine in ten within 7%; the line of largest area was the one that is measured strongest in 8 of 10 crystals (whose spectra we took from memory), and no efficiency was set against a measured one."}, "notes": ["Strongest means of largest area. Widths aren't calculated, and a narrow line may stand taller.", "Only a few kinds of bond are examined in naming a mode's motion, so it may also stretch others.", "Polar modes are given at their transverse frequencies, with only the Raman area that is scattered within about 15 cm⁻¹ of those. Their longitudinal and oblique waves scatter at other frequencies, and are left out of the lines, the total and the shares.", "Stability away from Γ wasn't calculated.", "The remaining notes are on the crystal's structure and ground state.", "The gap in r²SCAN+rVV10 is typically 20 to 30% too narrow, by our tests."], "caution": "Some of these results are doubtful; see the notes after them.", "values": {"lines_allowed_by_symmetry": 15, "strongest_line_cm-1": 321, "strongest_line_percent_of_area": 47, "strongest_line_efficiency_1e-9_per_cm_per_sr": 1000, "total_efficiency_1e-9_per_cm_per_sr": 2100, "lines": [{"frequency_cm-1": 59, "symmetry": "B2", "area_percent_of_strongest": 2, "kinetic_energy_and_motion": "Se 68%, S 30%"}, {"frequency_cm-1": 101, "symmetry": "A1", "area_percent_of_strongest": 38, "kinetic_energy_and_motion": "Se 75%, S 20%"}, {"frequency_cm-1": 139, "symmetry": "A2", "area_percent_of_strongest": 17, "kinetic_energy_and_motion": "Se 68%, Si 22%"}, {"frequency_cm-1": 145, "symmetry": "B1", "area_percent_of_strongest": 16, "kinetic_energy_and_motion": "S 38%, Si 35%, Se 26%"}, {"frequency_cm-1": 151, "symmetry": "B2", "area_percent_of_strongest": 1, "kinetic_energy_and_motion": "S 64%, Se 32%"}, {"frequency_cm-1": 164, "symmetry": "A1", "area_percent_of_strongest": 12, "kinetic_energy_and_motion": "S 74%, Se 22%"}, {"frequency_cm-1": 272, "symmetry": "B2", "area_percent_of_strongest": 14, "kinetic_energy_and_motion": "S 45%, Se 31%, Si 24%"}, {"frequency_cm-1": 276, "symmetry": "A2", "area_percent_of_strongest": "<1", "kinetic_energy_and_motion": "S 37%, Si 32%, Se 31%"}, {"frequency_cm-1": 321, "symmetry": "A1", "area_percent_of_strongest": 100, "kinetic_energy_and_motion": "S 44%, Se 43%"}, {"frequency_cm-1": 364, "symmetry": "B1", "area_percent_of_strongest": 2, "kinetic_energy_and_motion": "Si 81%, Se 17%; stretches Si–Se"}, {"frequency_cm-1": 409, "symmetry": "A2", "area_percent_of_strongest": 2, "kinetic_energy_and_motion": "S 53%, Si 46%; stretches Si–S"}, {"frequency_cm-1": 451, "symmetry": "B1", "area_percent_of_strongest": "<1", "kinetic_energy_and_motion": "Si 64%, S 36%; stretches Si–S"}, {"frequency_cm-1": 502, "symmetry": "B2", "area_percent_of_strongest": 1, "kinetic_energy_and_motion": "Si 81%; stretches Si–Se"}, {"frequency_cm-1": 533, "symmetry": "A1", "area_percent_of_strongest": 2, "kinetic_energy_and_motion": "Si 58%, S 39%; stretches Si–S"}, {"frequency_cm-1": 589, "symmetry": "B2", "area_percent_of_strongest": 3, "kinetic_energy_and_motion": "Si 68%, S 31%; stretches Si–S"}], "optical_modes_by_where_symmetry_allows_them": {"Raman": "3A2", "Raman and infrared": "4A1 + 3B1 + 5B2"}, "mean_electronic_permittivity": 4.32}, "structure": {"cell": {"a": 5.672, "b": 5.731, "c": 9.7}, "sites": [["Si", "4a", 0, 0, 0], ["Se", "4b", 0.25, 0.2289, 0.1238], ["S", "4b", 0.25, 0.6974, 0.383]], "relaxed_in": "r²SCAN+rVV10", "starting_structure": "a calculated one from the Open Quantum Materials Database"}, "ground_state": {"method": "r²SCAN+rVV10", "program": "dft", "energy_above_hull_meV_per_atom": 15, "magnetic_order": "none"}, "notes_on_the_results": {"notes": ["In the vibration at 321 cm⁻¹, with the largest move of an atom taken as 0.1 Å, the first-order changes of length include +0.04 Å for Si–S (2.14 Å long) and +0.08 Å for Si–Se (2.27 Å long).", "With a least direct gap of only 2.70 eV in r²SCAN+rVV10, the Raman strengths are rough, and in our test a gap of 1.2 eV gave ZnO the wrong strongest line. They grow fast as a gap narrows, so any error in the gap shows in them, and a laser of 2.33 eV that is near the real gap, or above it, gives other strengths, by resonance."]}, "run_times": {"this_property": ["r²SCAN+rVV10 finite-difference Γ-point phonons with their ground state (6 atoms, 5×5×5 k-mesh): 29 s on 16 vCPUs (AMD EPYC).", "r²SCAN DFPT permittivity and Born charges with their ground state (6 atoms, 5×5×5 k-mesh, further k-points of its own for the field's response): 8 s on 16 vCPUs (AMD EPYC).", "r²SCAN DFPT Raman tensors and χ⁽²⁾ with their ground state (6 atoms, 4×4×4 k-mesh, further k-points of its own for the field's response): 53 s on 16 vCPUs (AMD EPYC).", "Together these used 24 vCPU-minutes."]}}